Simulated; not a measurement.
{"formula": "Zr2ON2", "space_group": "P1", "property": "point defect", "of": {"defect": "O vacancy", "site": ["O", "1a", 0.5227, 0.0641, 0.8366]}, "method": {"name": "DD-RSH-CAM supercell at one k-point, with the atoms held where r²SCAN left them after a search in PBEsol, and corrected for its size", "program": "VASP 6.6.1, with our DFT code for the band gap and the permittivities, and pydefect 0.10.1 for the correction", "known_error": "Seven anion vacancies' levels were 0.2 eV from measured ones on average."}, "notes": ["Charges from +2 to 0 were calculated, in a supercell of 80 atoms whose images lie 10.1 Å apart. There, at one mean-value k-point, away from Γ, VASP relaxed seven defect structures with PBEsol, and then, with r²SCAN, the best at each charge that the defect held. A relaxation stops, often at its first step in the second functional, once it is predicted to gain under 4 meV more in the first or 8 meV in the second, and that gain is counted. One that runs out of steps may have up to 50 meV left. The size correction (after Kumagai and Oba) uses a static permittivity of 26 to 30 by axis. Of three sites it is on the one that is lowest at a charge of +2, by 0.03 and 0.05 eV in PBEsol. Its other charges were started only there, and on another site its levels may differ. Of the eight sites that O has, only three were calculated.", "VASP then ran DD-RSH-CAM on three of the defect's structures and on the perfect cell, with the atoms held. Those are the states that were stable in r²SCAN or might become so, and the hybrid hasn't tested any other charge. The valence-band top is the perfect cell's highest level, moved by r²SCAN's step from its k-point to the true top, and the gap of 2.9 eV is DD-RSH-CAM's by our DFT code. DD-RSH-CAM's share of exact exchange falls from 100% at short range to 14% at long range, which is the inverse of the crystal's electronic permittivity, and is half way between at 0.3 Å. Where a band edge is made of d levels whose shell isn't full, DD-RSH-CAM's gap can be far too wide: by 1 to 3 eV in the monoxides from MnO to NiO (Liu et al., 2020, J. Phys.: Condens. Matter 32, 015502). In our tests it is 0.7 eV too wide in TiO₂, whose shell is empty, and in LiCoO₂, whose cobalt has no moment, it is 6.5 eV where HSE06 gives 4.2.", "The remaining notes are on the crystal's structure and ground state.", "The gap in r²SCAN is typically 20 to 30% too narrow, by our tests."], "caution": "Some of these results are doubtful; see the notes after them.", "values": {"host_band_gap_eV": 2.94, "stable_charges": [2, 1, 0], "further_charges_may_be_stable": true, "transition_levels": [{"charges": "+2/+1", "above_valence_band_eV": 1.75, "below_conduction_band_eV": 1.19}, {"charges": "+1/0", "above_valence_band_eV": 2.25, "below_conduction_band_eV": 0.69}]}, "structure": {"cell": {"a": 8.784, "b": 8.788, "c": 8.79, "alpha": 109.63, "beta": 109.41, "gamma": 109.35}, "sites": [["Zr", "1a", 0, 0, 0], ["Zr", "1a", 0.0012, 0.4944, 0.5106], ["Zr", "1a", 0.0302, 0.2719, 0.8198], ["Zr", "1a", 0.21, 0.2385, 0.5383], ["Zr", "1a", 0.2387, 0.0142, 0.7858], ["Zr", "1a", 0.2442, 0.5279, 0.2992], ["Zr", "1a", 0.2882, 0.8159, 0.0389], ["Zr", "1a", 0.4627, 0.7696, 0.749], ["Zr", "1a", 0.4892, 0.0564, 0.5672], ["Zr", "1a", 0.5119, 0.5708, 0.0764], ["Zr", "1a", 0.529, 0.2729, 0.3287], ["Zr", "1a", 0.7157, 0.7443, 0.5426], ["Zr", "1a", 0.7391, 0.5291, 0.7797], ["Zr", "1a", 0.7413, 0.0186, 0.2923], ["Zr", "1a", 0.7876, 0.3154, 0.0439], ["Zr", "1a", 0.9616, 0.7697, 0.2564], ["O", "1a", 0.0242, 0.7512, 0.0315], ["O", "1a", 0.2342, 0.5567, 0.0456], ["O", "1a", 0.2908, 0.3005, 0.824], ["O", "1a", 0.4725, 0.4809, 0.2714], ["O", "1a", 0.5227, 0.0641, 0.8366], ["O", "1a", 0.7342, 0.2477, 0.2363], ["O", "1a", 0.7813, 0.2852, 0.7797], ["O", "1a", 0.9894, 0.0372, 0.2551], ["N", "1a", 0.0071, 0.2542, 0.0601], ["N", "1a", 0.0186, 0.5684, 0.2999], ["N", "1a", 0.2052, 0.7559, 0.7557], ["N", "1a", 0.2159, 0.9833, 0.5178], ["N", "1a", 0.2618, 0.49, 0.5256], ["N", "1a", 0.2816, 0.0721, 0.0606], ["N", "1a", 0.4769, 0.3012, 0.5524], ["N", "1a", 0.4851, 0.7976, 0.5154], ["N", "1a", 0.5129, 0.0191, 0.324], ["N", "1a", 0.5205, 0.7866, 0.0185], ["N", "1a", 0.7003, 0.5104, 0.012], ["N", "1a", 0.72, 0.7672, 0.8053], ["N", "1a", 0.7611, 0.7989, 0.3323], ["N", "1a", 0.7878, 0.5335, 0.556], ["N", "1a", 0.974, 0.2637, 0.5613], ["N", "1a", 0.9777, 0.9957, 0.742]], "relaxed_in": "r²SCAN", "starting_structure": "a calculated one from the Materials Project"}, "ground_state": {"method": "r²SCAN", "program": "our DFT code", "energy_above_hull_meV_per_atom": 0, "magnetic_order": "none"}, "notes_on_the_results": {"notes": ["As the Fermi level rises through the gap, the defect's charge goes from +2 to +1, then 0. (+2/+1) lies 1.75 eV above the valence-band top and 1.19 eV below the conduction-band bottom. (+1/0) lies 2.25 eV above the valence-band top and 0.69 eV below the conduction-band bottom. No negative state was found to be stable in the gap.", "Counting from the valence-band top, the study from r²SCAN's energies, in HSE06's gap of 2.6 eV, has (+2/+1) at 1.54 eV; (+1/0) at 2.08 eV. That puts (+2/+1) 1.11 eV and (+1/0) 0.57 eV below HSE06's conduction-band bottom.", "At a charge of +2, its 4 nearest Zr (at first 2.16 to 2.26 Å away) move about 0.2 Å outwards. At a charge of +1, with one unpaired electron and 57% of the atoms' spin on four Zr, its 4 nearest Zr (at first 2.16 to 2.26 Å away) move about 0.1 Å outwards. At a charge of 0, its 4 nearest Zr (at first 2.16 to 2.26 Å away) move by under 0.05 Å on average.", "No run was made at a negative charge, since the search stops where PBEsol shows no level of the defect's own for more electrons, so such a state isn't ruled out.", "Another form of this crystal is 2 meV per atom lower, so this one may be unstable to a distortion that this supercell can't hold."]}, "run_times": {"this_property": ["Our DFT code, r²SCAN DFPT permittivity and Born charges with their ground state (40 atoms, 3×3×3 k-mesh, further k-points of its own for the field's response): 77 s on 16 vCPUs (Intel Xeon).", "Our DFT code, RPA@r²SCAN dielectric matrix at one q-point with its ground state (40 atoms, 1 k-point, 2,180 empty bands, 100 eV screening cutoff): 62 s on 16 vCPUs (Intel Xeon).", "Our DFT code, DD-RSH-CAM single point (40 atoms, 3×3×3 k-mesh): 7.8 min on 32 vCPUs (Intel Xeon).", "Our DFT code, DD-RSH-CAM's screened stand-in single point with band energies (40 atoms, 3×3×3 k-mesh, bands at 2 k-points): 10 min on 32 vCPUs (Intel Xeon).", "Our DFT code, r²SCAN single point (40 atoms, 3×3×3 k-mesh): 23 s on 16 vCPUs (Intel Xeon).", "Our DFT code, HSE06 single point with band energies (40 atoms, 3×3×3 k-mesh, bands at 2 k-points): 7.7 min on 32 vCPUs (Intel Xeon).", "Our DFT code, r²SCAN single point with band energies (40 atoms, 48 k-points, bands at 4 k-points): 19 s on 16 vCPUs (Intel Xeon).", "Our DFT code, r²SCAN DFPT Γ-point phonons, permittivity and Born charges with their ground state (40 atoms, 3×3×3 k-mesh, further k-points of its own for the field's response): 8.4 min on 16 vCPUs (Intel Xeon).", "pydefect, finite-size charge corrections, 9 runs: 2 to 4 s each on 4 vCPUs (AMD EPYC), summing to 23 s.", "Its runs, timed or not, include those on the perfect crystal, and the semilocal search for the defect's structures."]}}